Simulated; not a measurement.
{"formula": "La2Rh4GeSb3", "space_group": "P-4m2", "property": "relaxed structure and formation energy", "method": {"name": "r²SCAN", "program": "dft", "known_error": "On compounds other than oxides and halides in our tests, it missed measured formation enthalpies by 0.06 eV per atom and volumes by 1.6% on average. Its competing phases and elements may have used any of our builds. Put on one zero, their energies agreed within 0.13 meV per atom in nine of ten, but about one magnetic run in fifty ended in another state."}, "notes": ["A learned potential took the relaxation's first steps, and DFT finished it. No distortion of lower symmetry was looked for, except any that an order of spins or orbitals brings, so the crystal may be unstable against one.", "The values with spin–orbit coupling rest on a further run, with no atom moved and the spins started along c. All the others leave it out.", "The hull is built from a list of measured and predicted phases of these elements, in the same method. Most of those were relaxed by a learned potential and then loosely by DFT, which in a few left the potential's cell as it was.", "In our tests the cohesive energies of 22 transition metals missed by 0.4 eV per atom on average, and a compound carries its elements' errors in proportion.", "The states at the Fermi level are averaged over about 0.1 eV.", "A label such as Rh1 counts that element's sites, in the structure's order.", "Our list of phases has no other structure of this formula, so none was compared.", "The magnetic orders were compared without spin–orbit coupling, which is strong on Rh, and can change which is lowest."], "caution": "Some of these results are doubtful; see the notes after them.", "values": {"formation_energy_eV_per_atom": -0.947, "energy_above_hull_meV_per_atom": 13, "cohesive_energy_eV_per_atom": 5.06, "band_gap_eV": 0.0, "states_at_fermi_level_per_eV_per_atom": 0.5, "unenhanced_sommerfeld_coefficient_mJ_per_K2_per_mol_of_atoms": 1.19, "density_g_per_cm3": 8.91, "volume_Å3_per_atom": 21.0, "magnetic_order": "ferromagnetic", "kind_of_order_is_decided_in_this_method": false, "net_moment_μB_per_formula_unit": 0.73, "formation_energy_with_spin_orbit_eV_per_atom": -0.943, "band_gap_with_spin_orbit_eV": 0.0, "states_at_fermi_level_with_spin_orbit_per_eV_per_atom": 0.52, "dimensions_of_bonding": 3, "is_polar": false, "nearest_neighbours_Å": {"Rh–Ge": 2.55, "Rh–Sb": 2.55, "La–Ge": 3.38}, "neighbours": {"La": "2 Ge at 3.38 Å, 6 Sb (2 at 3.38 and 4 at 3.42 Å) and 8 Rh (4 at 3.43 and 4 at 3.50 Å) [1 more Sb at 4.09 Å]", "Rh1 and Rh2": "4 Sb at 2.64 Å, 4 Rh at 3.17 Å and 4 La at 3.50 Å", "Rh3": "2 Ge at 2.55 Å, 3 Sb (2 at 2.55 and 1 at 2.60 Å) and 4 La at 3.43 Å", "Ge": "4 Rh at 2.55 Å, 4 Sb at 3.17 Å and 4 La at 3.38 Å", "Sb1": "4 Rh at 2.55 Å, 4 Ge at 3.17 Å and 4 La at 3.38 Å", "Sb2": "5 Rh (1 at 2.60 and 4 at 2.64 Å) and 4 La at 3.42 Å [1 more La at 4.09 Å]"}, "lowest_mixture_of_other_formulas": [{"formula": "LaRh2Sb2", "space_group": "P4/nmm", "share_of_atoms": 0.625, "formation_energy_eV_per_atom": -0.944, "structure_is_by_analogy": true}, {"formula": "LaRh6Ge4", "space_group": "P-6m2", "share_of_atoms": 0.275, "formation_energy_eV_per_atom": -0.785, "structure_is_from": "the Materials Project"}, {"formula": "LaSb", "space_group": "Fm-3m", "share_of_atoms": 0.1, "formation_energy_eV_per_atom": -1.534, "structure_is_from": "the Materials Project"}], "energy_above_that_mixture_meV_per_atom": 13}, "structure": {"cell": {"a": 4.486, "c": 10.439}, "sites": [["La", "2g", 0, 0.5, 0.2578], ["Rh", "1a", 0, 0, 0], ["Rh", "1b", 0.5, 0.5, 0], ["Rh", "2g", 0, 0.5, 0.6172], ["Ge", "1c", 0.5, 0.5, 0.5], ["Sb", "1d", 0, 0, 0.5], ["Sb", "2g", 0, 0.5, 0.8659]], "relaxed_in": "r²SCAN", "before_relaxation": {"source": "a calculated one from the Alexandria database", "space_group": "P-4m2", "cell": {"a": 4.487, "c": 10.563}, "sites": [["La", "2g", 0, 0.5, 0.2579], ["Rh", "1a", 0, 0, 0], ["Rh", "1b", 0.5, 0.5, 0], ["Rh", "2g", 0, 0.5, 0.6193], ["Ge", "1c", 0.5, 0.5, 0.5], ["Sb", "1d", 0, 0, 0.5], ["Sb", "2g", 0, 0.5, 0.865]]}}, "notes_on_the_results": {"notes": ["The formation energy is relative to double hcp La, fcc Rh, diamond Ge and rhombohedral Sb.", "The magnetic order is undecided, since the lowest states are too close to rank with confidence. DFT often gives a metal weak moments that the real one lacks, so this one's may not be real."]}, "run_times": {"relaxation_and_ground_state": ["The learned potential PET-MAD, first guess at the structure, which DFT may not use (10 atoms): 17 s on 4 vCPUs (AMD EPYC).", "r²SCAN single point, 6 runs: from 12 s (10 atoms, 144 k-points, light settings) to 79 s (20 atoms, 72 k-points, spin-polarised, light settings) on 4 vCPUs (AMD EPYC), summing to 3.6 min.", "r²SCAN single point, 7 runs (spin-polarised): from 18 s (10 atoms, 432 k-points) to 75 s (40 atoms, 49 k-points, light settings) on 16 vCPUs (AMD EPYC), summing to 4.6 min.", "r²SCAN relaxation (10 atoms, 196 k-points, spin-polarised, 5 steps): 20 s on 16 vCPUs (AMD EPYC).", "r²SCAN single point (10 atoms, 144 k-points, spin-polarised, light settings): 94 s on 4 vCPUs (AMD EPYC).", "r²SCAN single point, 2 runs (20 atoms, 72 k-points, spin-polarised, light settings): 59 to 66 s each on 16 vCPUs (AMD EPYC).", "r²SCAN single point with band energies (10 atoms, 512 k-points, bands at 121 k-points, spin-polarised): 41 s on 16 vCPUs (AMD EPYC).", "r²SCAN single point with density of states (10 atoms, 147 k-points, 1,176-point k-mesh for the density of states, spin-polarised): 33 s on 16 vCPUs (AMD EPYC).", "r²SCAN+SOC single point with density of states (10 atoms, 147 k-points, 1,176-point k-mesh for the density of states): 57 s on 16 vCPUs (AMD EPYC).", "Together these used 2.8 vCPU-hours."]}}